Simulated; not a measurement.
{"formula": "Ca3Ga2Al4", "space_group": "C2/m", "property": "Bader charges", "method": {"name": "r²SCAN, with Bader's analysis of the density", "program": "our DFT code", "known_error": "In our tests on over 100 crystals, our DFT code's and VASP's mean charges of an element differed by 0.01 e in the median, and by about 0.3 e at most, in perchlorates, where our DFT code's match a calculation with all the electrons."}, "notes": ["Sites are numbered by element in the order of the structure's list, and are given only where an element's atoms differ by 0.05 e or more.", "A Bader charge is not an oxidation state: in a salt it's usually smaller, and in an alloy it also counts how the atoms share the space.", "Our own script averages the atoms' charges, and gives any maximum of the density on a bond between two like atoms of a non-metal or metalloid to those atoms.", "Electrons between the atoms, as in an electride, count as an atom's unless the density has a maximum there."], "values": {"mean_charges_e": {"Ca": 1.33, "Ga": -1.8, "Al": -0.1}, "charges_of_unlike_sites_e": {"Al1": 0.24, "Al2": -0.43}, "mean_basin_volumes_Å3": {"Ca": 14.8, "Ga": 32.7, "Al": 23.6}}, "structure": {"cell": {"a": 10.845, "b": 4.514, "c": 8.731, "beta": 107.35}, "sites": [["Ca", "2a", 0, 0, 0], ["Ca", "4i", 0.3604, 0, 0.3196], ["Ga", "4i", 0.3429, 0, 0.6821], ["Al", "4i", 0.0953, 0, 0.4241], ["Al", "4i", 0.2734, 0, 0.9381]], "relaxed_in": "r²SCAN", "starting_structure": "a calculated one from the Alexandria database"}, "ground_state": {"method": "r²SCAN", "program": "our DFT code", "energy_above_hull_meV_per_atom": 54, "magnetic_order": "none"}, "run_times": {"this_property": ["Our DFT code, r²SCAN single point with Bader charges (9 atoms, 480 k-points): 10 s on 16 vCPUs (AMD EPYC)."]}}